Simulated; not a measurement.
{"formula": "AgInGa6", "space_group": "Pmm2", "property": "relaxed structure and formation energy", "method": {"name": "r²SCAN", "program": "dft", "known_error": "On alloys and other crystals with few anions or none in our tests, it missed measured formation enthalpies by 0.05 eV per atom and volumes by 1.5% on average. Its competing phases and elements may have used any of our builds. Put on one zero, their energies agreed within 0.13 meV per atom in nine of ten, but about one magnetic run in fifty ended in another state."}, "notes": ["DFT took every step of the relaxation. No distortion of lower symmetry was looked for, except any that an order of spins or orbitals brings, so the crystal may be unstable against one.", "The hull is built from a list of measured and predicted phases of these elements, in the same method. Most of those were relaxed by a learned potential and then loosely by DFT, which in a few left the potential's cell as it was.", "In our tests the cohesive energies of 22 transition metals missed by 0.4 eV per atom on average, and a compound carries its elements' errors in proportion.", "The states at the Fermi level are averaged over about 0.1 eV.", "A label such as Ga1 counts that element's sites, in the structure's order.", "The formation energy is relative to fcc Ag, tetragonal In and α-Ga.", "Our list of phases has no other structure of this formula, so none was compared."], "structure": {"cell": {"a": 3.207, "b": 5.769, "c": 8.245}, "sites": [["Ag", "1a", 0, 0, 0], ["In", "1d", 0.5, 0.5, 0.253], ["Ga", "1b", 0, 0.5, 0.9628], ["Ga", "1c", 0.5, 0, 0.2719], ["Ga", "2g", 0, 0.2427, 0.5063], ["Ga", "2h", 0.5, 0.238, 0.7688]], "relaxed_in": "r²SCAN", "before_relaxation": {"source": "a calculated one from the Alexandria database", "space_group": "Pmm2", "cell": {"a": 3.209, "b": 5.866, "c": 8.486}, "sites": [["Ag", "1a", 0, 0, 0], ["In", "1d", 0.5, 0.5, 0.2551], ["Ga", "1b", 0, 0.5, 0.9659], ["Ga", "1c", 0.5, 0, 0.2698], ["Ga", "2g", 0, 0.2424, 0.5059], ["Ga", "2h", 0.5, 0.2397, 0.768]]}}, "values": {"formation_energy_eV_per_atom": 0.091, "energy_above_hull_meV_per_atom": 106, "cohesive_energy_eV_per_atom": 2.7, "band_gap_eV": 0.0, "states_at_fermi_level_per_eV_per_atom": 0.3, "unenhanced_sommerfeld_coefficient_mJ_per_K2_per_mol_of_atoms": 0.7, "density_g_per_cm3": 6.98, "volume_Å3_per_atom": 19.07, "magnetic_order": "none", "dimensions_of_bonding": 3, "is_polar": true, "nearest_neighbours_Å": {"Ga–Ga": 2.69, "Ag–Ga": 2.76, "In–Ga": 2.88}, "neighbours": {"Ag": "8 Ga (2 at 2.76, 4 at 2.84 and 2 at 2.90 Å) and 2 Ag at 3.21 Å", "In": "8 Ga (2 at 2.88, 2 at 2.89 and 4 at 3.02 Å) and 2 In at 3.21 Å", "Ga1": "6 Ga (4 at 2.72 and 2 at 3.21 Å), 2 In at 2.88 Å and 2 Ag at 2.90 Å", "Ga2": "2 Ag at 2.76 Å, 6 Ga (4 at 2.87 and 2 at 3.21 Å) and 2 In at 2.89 Å", "Ga3": "8 Ga at 2.69 to 3.21 Å and 2 In at 3.02 Å", "Ga4": "8 Ga at 2.69 to 3.21 Å and 2 Ag at 2.84 Å"}, "shortest_distances_of_other_pairs_Å": {"Ag–In": 3.9}, "lowest_mixture_of_other_formulas": [{"formula": "Ga", "share_of_atoms": 0.75}, {"formula": "AgIn2", "space_group": "Fm-3m", "share_of_atoms": 0.15, "formation_energy_eV_per_atom": -0.066, "structure_is_by_analogy": true}, {"formula": "Ag3In", "space_group": "Pmmn", "share_of_atoms": 0.1, "formation_energy_eV_per_atom": -0.054, "structure_is_by_analogy": true}], "energy_above_that_mixture_meV_per_atom": 106}, "notes_on_the_results": {"notes": ["The AgIn₂ in the mixture lies 19 meV per atom below a measured form, which is in space group I4/mcm (COD 1509415).", "No moments survive from a start with parallel spins."]}, "run_times": {"relaxation_and_ground_state": ["The learned potential PET-MAD, first guess at the structure, which DFT may not use (8 atoms): 13 s on 4 vCPUs (Intel Xeon).", "r²SCAN single point, 8 runs (8 atoms): from 9 s (192 k-points, light settings) to 33 s (528 k-points) on 4 vCPUs, summing to 2.5 min.", "r²SCAN relaxation, 4 runs (8 atoms): from 20 s (616 k-points, 7 steps) to 24 s (270 k-points, 15 steps) on 16 vCPUs (AMD EPYC), summing to 87 s.", "r²SCAN relaxation (8 atoms, 108 k-points, 6 steps): 22 s on 4 vCPUs (AMD EPYC).", "r²SCAN single point with band energies (8 atoms, 288 k-points, bands at 244 k-points): 11 s on 16 vCPUs (AMD EPYC).", "Together these used 39 vCPU-minutes."]}}